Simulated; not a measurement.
{"material": "amorphous Si₀.₇Lu₀.₃O₁.₈₅ on 4H-SiC", "family": "amorphous insulators on GaN and silicon carbide", "design": {"channel": "4H-SiC", "host": "Si", "guest": "Lu", "share": 0.3, "nitrogen": 0}, "what": "one periodic stack of amorphous Si₀.₇Lu₀.₃O₁.₈₅ and 4H-SiC(0001), with two interfaces", "formula": "Lu10C120H24O75Si144", "method": "Quenched from the melt with the learned potential PET-MAD, and partly relaxed in r²SCAN with the channel's inner planes held. The barriers use this stack's line-up, HSE06 edges for the channel, and dielectric-dependent PBE0 edges for the vibrating glass. The channel is two mirrored halves, whose backs are capped with hydrogen and face each other across a gap.", "check_against_measurements": {"summary": "Barriers for holes were compared with 18 photoemission values from three groups, mostly of simple oxides on GaN. A change of insulator within one group's values was 0.63 eV off, against 1.03 eV for predicting no change, but among the metal oxides alone it was hardly better than predicting no change. Barriers for electrons failed the same check (1.6 eV off, no better than no change), and oxynitrides, the interface's own dipole and the other properties are unchecked.", "properties": {"barrier for holes": {"bar": "missed, with an error in a change of 0.63 eV, where 0.5 was allowed and predicting no change gives 1.03", "least_change_taken_as_resolved": "0.65 eV"}}, "failed": {"barrier for electrons": "an error in a change of 1.63 eV, against a bar of 0.50 and 1.60 for predicting no change"}}, "known_limit": "Against 12 measured cases on GaN and SiC, ten of this method's conduction edges were within about 0.8 eV, as often high as low. MgO's was about 3 eV too low, and that of an oxide of Al and Ti 1.5 eV too high. So a change in the barrier for electrons between insulators was no better than predicting none.", "caveats": ["By our own rule, a cell is partly crystallised if its cations' strongest Bragg peak is over half a perfect crystal's. Glassy ones have 0.15 to 0.4 of it, and some lie between.", "The hybrid's gaps of these glasses can miss those of real films by about 2 eV either way. Silica's is 9.9 eV against a measured 8.9 (Afanas'ev and Stesmans, 2000), and MgO's barriers on GaN are 2.3 eV for holes and 0.1 for electrons, against a measured 1.2 and 2.8 (Supardan and colleagues, 2019)."], "against_photoemission": "This very pair wasn't compared. In the check's SiO₂ on 4H-SiC, the insulator's conduction edge over the channel's valence edge is 0.13 eV above one group's measured value, and the barrier for holes is 0.88 eV above one group's measured value. This design may miss by another amount.", "quench_ps": 13.8, "partly_crystallised": false, "strongest_bragg_peak_of_the_cations": 0.242, "barriers_ev": {"electrons": 1.97, "holes": 2.827}, "r2scan_gap_at_one_k_point_ev": 3.069, "largest_force_left_ev_angstrom": 0.047, "structure_from_learned_potential": {"lattice_angstrom": [[9.228, 5.328, 0.0], [-9.228, 5.328, 0.0], [0.0, 0.0, 45.002]], "sites_fractional": [["Si", 0.9994, 0.5047, 0.6121], ["Si", 0.1717, 0.8353, 0.6093], ["Si", 0.0024, 0.0036, 0.6081], ["Si", 0.1684, 0.3353, 0.6083], ["Si", 0.3342, 0.669, 0.6078], ["Si", 0.3383, 0.1677, 0.6089], ["Si", 0.5032, 0.5068, 0.6074], ["Si", 0.6712, 0.8358, 0.61], ["Si", 0.5013, 0.9976, 0.6089], ["Si", 0.6644, 0.335, 0.6088], ["Si", 0.8339, 0.6686, 0.6093], ["Si", 0.8384, 0.1691, 0.6093], ["C", 0.1649, 0.6665, 0.5952], ["C", 0.3366, 0.0016, 0.5947], ["C", 0.1709, 0.1684, 0.5952], ["C", 0.333, 0.5017, 0.5949], ["C", 0.5033, 0.834, 0.5947], ["C", 0.5, 0.336, 0.5945], ["C", 0.67, 0.6704, 0.5942], ["C", 0.8364, 0.0031, 0.5945], ["C", 0.6687, 0.1673, 0.5967], ["C", 0.8333, 0.5003, 0.5961], ["C", 0.0043, 0.8367, 0.596], ["C", 0.0017, 0.3387, 0.5958], ["Si", 0.1655, 0.6661, 0.5533], ["Si", 0.3336, 1.0, 0.5529], ["Si", 0.1674, 0.1667, 0.5529], ["Si", 0.3329, 0.5003, 0.5528], ["Si", 0.5008, 0.8335, 0.553], ["Si", 0.5, 0.3338, 0.5528], ["Si", 0.6674, 0.6676, 0.5529], ["Si", 0.8336, 0.0003, 0.5529], ["Si", 0.6671, 0.1664, 0.5535], ["Si", 0.8335, 0.4999, 0.5536], ["Si", 0.0008, 0.8341, 0.5534], ["Si", 0.0001, 0.3349, 0.5535], ["C", 0.1667, 0.5, 0.5391], ["C", 0.3333, 0.8333, 0.5391], ["C", 0.1667, 1.0, 0.5391], ["C", 0.3333, 0.3333, 0.5391], ["C", 0.5, 0.6667, 0.5391], ["C", 0.5, 0.1667, 0.5391], ["C", 0.6667, 0.5, 0.5391], ["C", 0.8333, 0.8333, 0.5391], ["C", 0.6667, 1.0, 0.5391], ["C", 0.8333, 0.3333, 0.5391], ["C", 0.0, 0.6667, 0.5391], ["C", 0.0, 0.1667, 0.5391], ["Si", 0.1667, 0.5, 0.4971], ["Si", 0.3333, 0.8333, 0.4971], ["Si", 0.1667, 1.0, 0.4971], ["Si", 0.3333, 0.3333, 0.4971], ["Si", 0.5, 0.6667, 0.4971], ["Si", 0.5, 0.1667, 0.4971], ["Si", 0.6667, 0.5, 0.4971], ["Si", 0.8333, 0.8333, 0.4971], ["Si", 0.6667, 1.0, 0.4971], ["Si", 0.8333, 0.3333, 0.4971], ["Si", 0.0, 0.6667, 0.4971], ["Si", 0.0, 0.1667, 0.4971], ["C", 0.1667, 0.6667, 0.483], ["C", 0.3333, 0.0, 0.483], ["C", 0.1667, 0.1667, 0.483], ["C", 0.3333, 0.5, 0.483], ["C", 0.5, 0.8333, 0.483], ["C", 0.5, 0.3333, 0.483], ["C", 0.6667, 0.6667, 0.483], ["C", 0.8333, 0.0, 0.483], ["C", 0.6667, 0.1667, 0.483], ["C", 0.8333, 0.5, 0.483], ["C", 0.0, 0.8333, 0.483], ["C", 0.0, 0.3333, 0.483], ["Si", 0.1667, 0.6667, 0.4411], ["Si", 0.3333, 0.0, 0.4411], ["Si", 0.1667, 0.1667, 0.4411], ["Si", 0.3333, 0.5, 0.4411], ["Si", 0.5, 0.8333, 0.4411], ["Si", 0.5, 0.3333, 0.4411], ["Si", 0.6667, 0.6667, 0.4411], ["Si", 0.8333, 0.0, 0.4411], ["Si", 0.6667, 0.1667, 0.4411], ["Si", 0.8333, 0.5, 0.4411], ["Si", 0.0, 0.8333, 0.4411], ["Si", 0.0, 0.3333, 0.4411], ["C", 1.0, 0.5, 0.4272], ["C", 0.1667, 0.8333, 0.4272], ["C", 0.0, 0.0, 0.4272], ["C", 0.1667, 0.3333, 0.4272], ["C", 0.3333, 0.6667, 0.4272], ["C", 0.3333, 0.1667, 0.4272], ["C", 0.5, 0.5, 0.4272], ["C", 0.6667, 0.8333, 0.4272], ["C", 0.5, 1.0, 0.4272], ["C", 0.6667, 0.3333, 0.4272], ["C", 0.8333, 0.6667, 0.4272], ["C", 0.8333, 0.1667, 0.4272], ["Si", 1.0, 0.5, 0.3852], ["Si", 0.1667, 0.8333, 0.3852], ["Si", 0.0, 0.0, 0.3852], ["Si", 0.1667, 0.3333, 0.3852], ["Si", 0.3333, 0.6667, 0.3852], ["Si", 0.3333, 0.1667, 0.3852], ["Si", 0.5, 0.5, 0.3852], ["Si", 0.6667, 0.8333, 0.3852], ["Si", 0.5, 1.0, 0.3852], ["Si", 0.6667, 0.3333, 0.3852], ["Si", 0.8333, 0.6667, 0.3852], ["Si", 0.8333, 0.1667, 0.3852], ["C", 0.1667, 0.6667, 0.3711], ["C", 0.3333, 0.0, 0.3711], ["C", 0.1667, 0.1667, 0.3711], ["C", 0.3333, 0.5, 0.3711], ["C", 0.5, 0.8333, 0.3711], ["C", 0.5, 0.3333, 0.3711], ["C", 0.6667, 0.6667, 0.3711], ["C", 0.8333, 0.0, 0.3711], ["C", 0.6667, 0.1667, 0.3711], ["C", 0.8333, 0.5, 0.3711], ["C", 0.0, 0.8333, 0.3711], ["C", 0.0, 0.3333, 0.3711], ["H", 0.1667, 0.6667, 0.3474], ["H", 0.3333, 0.0, 0.3474], ["H", 0.1667, 0.1667, 0.3474], ["H", 0.3333, 0.5, 0.3474], ["H", 0.5, 0.8333, 0.3474], ["H", 0.5, 0.3333, 0.3474], ["H", 0.6667, 0.6667, 0.3474], ["H", 0.8333, 0.0, 0.3474], ["H", 0.6667, 0.1667, 0.3474], ["H", 0.8333, 0.5, 0.3474], ["H", 0.0, 0.8333, 0.3474], ["H", 0.0, 0.3333, 0.3474], ["Si", 0.9987, 0.503, 0.001], ["Si", 0.1658, 0.8345, 0.0019], ["Si", 0.9934, 0.9938, 0.9997], ["Si", 0.1611, 0.3276, 0.0007], ["Si", 0.3231, 0.6609, 0.0], ["Si", 0.3337, 0.1653, 0.0001], ["Si", 0.4924, 0.4991, 0.0005], ["Si", 0.6595, 0.8301, 0.0006], ["Si", 0.4965, 0.0021, 0.9999], ["Si", 0.6667, 0.3417, 0.0004], ["Si", 0.8338, 0.6685, 0.0008], ["Si", 0.8289, 0.1668, 0.9968], ["C", 0.1638, 0.6673, 0.0153], ["C", 0.3324, 0.0007, 0.015], ["C", 0.1634, 0.1615, 0.0132], ["C", 0.3267, 0.4973, 0.0145], ["C", 0.4929, 0.8316, 0.0131], ["C", 0.497, 0.3344, 0.0141], ["C", 0.6634, 0.6649, 0.0138], ["C", 0.8289, 0.0004, 0.0127], ["C", 0.6656, 0.1699, 0.0125], ["C", 0.8333, 0.5027, 0.0147], ["C", 0.9984, 0.8334, 0.015], ["C", 0.995, 0.3315, 0.013], ["Si", 0.1664, 0.6668, 0.0566], ["Si", 0.3334, 0.0003, 0.0564], ["Si", 0.1661, 0.1653, 0.0557], ["Si", 0.3321, 0.4996, 0.0562], ["Si", 0.4984, 0.833, 0.0557], ["Si", 0.4994, 0.3335, 0.056], ["Si", 0.6661, 0.6663, 0.0559], ["Si", 0.8327, 0.0007, 0.0554], ["Si", 0.6671, 0.1674, 0.0553], ["Si", 0.8335, 0.5006, 0.0563], ["Si", 0.9998, 0.8335, 0.0565], ["Si", 0.9986, 0.3325, 0.0555], ["C", 0.1667, 0.5, 0.0698], ["C", 0.3333, 0.8333, 0.0698], ["C", 0.1667, 1.0, 0.0698], ["C", 0.3333, 0.3333, 0.0698], ["C", 0.5, 0.6667, 0.0698], ["C", 0.5, 0.1667, 0.0698], ["C", 0.6667, 0.5, 0.0698], ["C", 0.8333, 0.8333, 0.0698], ["C", 0.6667, 1.0, 0.0698], ["C", 0.8333, 0.3333, 0.0698], ["C", 0.0, 0.6667, 0.0698], ["C", 0.0, 0.1667, 0.0698], ["Si", 0.1667, 0.5, 0.1119], ["Si", 0.3333, 0.8333, 0.1119], ["Si", 0.1667, 1.0, 0.1119], ["Si", 0.3333, 0.3333, 0.1119], ["Si", 0.5, 0.6667, 0.1119], ["Si", 0.5, 0.1667, 0.1119], ["Si", 0.6667, 0.5, 0.1119], ["Si", 0.8333, 0.8333, 0.1119], ["Si", 0.6667, 1.0, 0.1119], ["Si", 0.8333, 0.3333, 0.1119], ["Si", 0.0, 0.6667, 0.1119], ["Si", 0.0, 0.1667, 0.1119], ["C", 0.1667, 0.6667, 0.1259], ["C", 0.3333, 0.0, 0.1259], ["C", 0.1667, 0.1667, 0.1259], ["C", 0.3333, 0.5, 0.1259], ["C", 0.5, 0.8333, 0.1259], ["C", 0.5, 0.3333, 0.1259], ["C", 0.6667, 0.6667, 0.1259], ["C", 0.8333, 0.0, 0.1259], ["C", 0.6667, 0.1667, 0.1259], ["C", 0.8333, 0.5, 0.1259], ["C", 0.0, 0.8333, 0.1259], ["C", 0.0, 0.3333, 0.1259], ["Si", 0.1667, 0.6667, 0.1679], ["Si", 0.3333, 0.0, 0.1679], ["Si", 0.1667, 0.1667, 0.1679], ["Si", 0.3333, 0.5, 0.1679], ["Si", 0.5, 0.8333, 0.1679], ["Si", 0.5, 0.3333, 0.1679], ["Si", 0.6667, 0.6667, 0.1679], ["Si", 0.8333, 0.0, 0.1679], ["Si", 0.6667, 0.1667, 0.1679], ["Si", 0.8333, 0.5, 0.1679], ["Si", 0.0, 0.8333, 0.1679], ["Si", 0.0, 0.3333, 0.1679], ["C", 1.0, 0.5, 0.1817], ["C", 0.1667, 0.8333, 0.1817], ["C", 0.0, 0.0, 0.1817], ["C", 0.1667, 0.3333, 0.1817], ["C", 0.3333, 0.6667, 0.1817], ["C", 0.3333, 0.1667, 0.1817], ["C", 0.5, 0.5, 0.1817], ["C", 0.6667, 0.8333, 0.1817], ["C", 0.5, 1.0, 0.1817], ["C", 0.6667, 0.3333, 0.1817], ["C", 0.8333, 0.6667, 0.1817], ["C", 0.8333, 0.1667, 0.1817], ["Si", 1.0, 0.5, 0.2238], ["Si", 0.1667, 0.8333, 0.2238], ["Si", 0.0, 0.0, 0.2238], ["Si", 0.1667, 0.3333, 0.2238], ["Si", 0.3333, 0.6667, 0.2238], ["Si", 0.3333, 0.1667, 0.2238], ["Si", 0.5, 0.5, 0.2238], ["Si", 0.6667, 0.8333, 0.2238], ["Si", 0.5, 1.0, 0.2238], ["Si", 0.6667, 0.3333, 0.2238], ["Si", 0.8333, 0.6667, 0.2238], ["Si", 0.8333, 0.1667, 0.2238], ["C", 0.1667, 0.6667, 0.2378], ["C", 0.3333, 0.0, 0.2378], ["C", 0.1667, 0.1667, 0.2378], ["C", 0.3333, 0.5, 0.2378], ["C", 0.5, 0.8333, 0.2378], ["C", 0.5, 0.3333, 0.2378], ["C", 0.6667, 0.6667, 0.2378], ["C", 0.8333, 0.0, 0.2378], ["C", 0.6667, 0.1667, 0.2378], ["C", 0.8333, 0.5, 0.2378], ["C", 0.0, 0.8333, 0.2378], ["C", 0.0, 0.3333, 0.2378], ["H", 0.1667, 0.6667, 0.2616], ["H", 0.3333, 0.0, 0.2616], ["H", 0.1667, 0.1667, 0.2616], ["H", 0.3333, 0.5, 0.2616], ["H", 0.5, 0.8333, 0.2616], ["H", 0.5, 0.3333, 0.2616], ["H", 0.6667, 0.6667, 0.2616], ["H", 0.8333, 0.0, 0.2616], ["H", 0.6667, 0.1667, 0.2616], ["H", 0.8333, 0.5, 0.2616], ["H", 0.0, 0.8333, 0.2616], ["H", 0.0, 0.3333, 0.2616], ["O", 0.2813, 0.5198, 0.8523], ["Si", 0.8234, 0.9383, 0.7393], ["Si", 0.6594, 0.388, 0.9298], ["Si", 0.4301, 0.0965, 0.942], ["Lu", 0.8335, 0.8211, 0.6734], ["Lu", 0.9635, 0.2781, 0.7257], ["O", 0.9732, 0.9659, 0.9635], ["Lu", 0.483, 0.3701, 0.7748], ["O", 0.2919, 0.6365, 0.964], ["O", 0.4713, 0.8209, 0.7503], ["O", 0.157, 0.3818, 0.7544], ["Si", 0.9742, 0.5398, 0.6847], ["O", 0.1527, 0.9722, 0.8344], ["O", 0.8087, 0.455, 0.9115], ["O", 0.9168, 0.9703, 0.8137], ["O", 0.8648, 0.1727, 0.6458], ["O", 0.0833, 0.9015, 0.781], ["O", 0.5348, 0.686, 0.8244], ["O", 0.8044, 0.4253, 0.6947], ["O", 0.9923, 0.163, 0.9182], ["Si", 0.3397, 0.841, 0.7642], ["O", 0.4714, 0.4973, 0.9649], ["O", 0.6784, 0.3378, 0.8604], ["O", 0.4779, 0.54, 0.7524], ["O", 0.194, 0.6962, 0.7546], ["O", 0.1537, 0.3143, 0.6446], ["O", 0.3337, 0.6856, 0.6439], ["O", 0.4944, 0.6624, 0.9187], ["O", 0.8411, 0.6773, 0.6447], ["O", 0.3559, 0.1655, 0.6458], ["Lu", 0.6928, 0.6288, 0.7382], ["O", 0.3292, 0.4328, 0.8032], ["O", 0.4783, 0.236, 0.8152], ["Lu", 0.3028, 0.038, 0.8005], ["O", 0.8481, 0.6829, 0.9646], ["O", 0.113, 0.4411, 0.9213], ["Lu", 0.304, 0.5855, 0.7299], ["O", 0.9264, 0.0895, 0.759], ["O", 0.5027, 0.5206, 0.6428], ["O", 0.0023, 0.0236, 0.6457], ["O", 0.3579, 0.8256, 0.6939], ["O", 0.6926, 0.472, 0.8069], ["O", 0.0468, 0.2528, 0.8045], ["Si", 0.3383, 0.8271, 0.6589], ["Si", 0.4146, 0.5285, 0.8348], ["Si", 0.6797, 0.3117, 0.7162], ["O", 0.0096, 0.5192, 0.9649], ["O", 0.9021, 0.7198, 0.821], ["Si", 0.8108, 0.3607, 0.8833], ["O", 0.4994, 0.4462, 0.8481], ["O", 0.64, 0.3243, 0.6449], ["O", 0.0027, 0.6949, 0.6962], ["O", 0.7358, 0.9669, 0.7137], ["O", 0.3435, 0.9818, 0.7498], ["O", 0.6876, 0.9669, 0.9176], ["Si", 0.1954, 0.3131, 0.7827], ["O", 0.7889, 0.2148, 0.8992], ["O", 0.1989, 0.8367, 0.6456], ["Si", 0.1473, 0.5744, 0.9425], ["O", 0.8224, 0.1664, 0.9599], ["O", 0.642, 0.818, 0.9651], ["Si", 0.9085, 0.8215, 0.942], ["O", 0.6469, 0.6422, 0.6934], ["Si", 0.1378, 0.3084, 0.9294], ["Si", 0.9006, 0.0918, 0.7961], ["Si", 0.499, 0.2558, 0.6664], ["Lu", 0.5822, 0.8496, 0.7958], ["Si", 0.5905, 0.3714, 0.8358], ["O", 0.585, 0.4763, 0.9175], ["O", 0.4914, 0.0154, 0.9636], ["Si", 0.4923, 0.5222, 0.6784], ["O", 0.4752, 0.3652, 0.6869], ["O", 0.9955, 0.5145, 0.6489], ["Lu", 0.0819, 0.4549, 0.832], ["O", 0.302, 0.3633, 0.9176], ["O", 0.7453, 0.0698, 0.8022], ["O", 0.1706, 0.6974, 0.9191], ["O", 0.5461, 0.1828, 0.6943], ["O", 0.3634, 0.5363, 0.6913], ["O", 0.6874, 0.8441, 0.6455], ["O", 0.067, 0.4858, 0.7053], ["Si", 0.8236, 0.1288, 0.924], ["O", 0.4827, 0.976, 0.6456], ["O", 0.6775, 0.3768, 0.9652], ["Si", 0.012, 0.8888, 0.814], ["Si", 0.0112, 0.1768, 0.659], ["O", 0.6215, 0.3851, 0.7396], ["Si", 0.6417, 0.8072, 0.9293], ["Si", 0.8685, 0.5858, 0.7987], ["O", 0.5515, 0.2189, 0.9215], ["Si", 0.4557, 0.4987, 0.929], ["O", 0.256, 0.2054, 0.7747], ["O", 0.9583, 0.4328, 0.866], ["O", 0.0132, 0.1715, 0.6939], ["O", 0.9041, 0.8608, 0.7232], ["O", 0.8689, 0.6291, 0.7638], ["O", 0.3509, 0.1607, 0.9638], ["Lu", 0.0627, 0.7896, 0.7396], ["O", 0.7213, 0.8208, 0.7639], ["O", 0.0319, 0.8419, 0.9191], ["O", 0.3171, 0.9827, 0.9185], ["O", 0.9752, 0.5248, 0.8041], ["Lu", 0.5496, 0.9894, 0.7146], ["O", 0.172, 0.8398, 0.966], ["O", 0.3816, 0.876, 0.7991], ["Si", 0.1742, 0.8417, 0.9297], ["O", 0.7327, 0.2103, 0.7322], ["O", 0.7782, 0.7901, 0.9202], ["O", 0.1502, 0.306, 0.9651]]}, "structure_after_r2scan": {"lattice_angstrom": [[9.228, 5.328, 0.0], [-9.228, 5.328, 0.0], [0.0, 0.0, 45.002]], "sites_fractional": [["Si", 0.9986, 0.5002, 0.6113], ["Si", 0.1704, 0.8338, 0.6086], ["Si", 0.0029, 0.0012, 0.607], ["Si", 0.1695, 0.3338, 0.6078], ["Si", 0.3329, 0.6675, 0.6079], ["Si", 0.3388, 0.1665, 0.6084], ["Si", 0.5034, 0.5045, 0.6075], ["Si", 0.67, 0.8351, 0.6108], ["Si", 0.5009, 0.9958, 0.6086], ["Si", 0.6652, 0.3342, 0.6084], ["Si", 0.8352, 0.6678, 0.6093], ["Si", 0.8402, 0.1674, 0.6096], ["C", 0.1641, 0.6645, 0.595], ["C", 0.3367, 0.0003, 0.5945], ["C", 0.1716, 0.1672, 0.5947], ["C", 0.334, 0.5011, 0.5951], ["C", 0.5029, 0.8323, 0.5948], ["C", 0.5006, 0.335, 0.5942], ["C", 0.6699, 0.6698, 0.5948], ["C", 0.8353, 0.0007, 0.5947], ["C", 0.6698, 0.166, 0.597], ["C", 0.8337, 0.4992, 0.5958], ["C", 0.0041, 0.8349, 0.5953], ["C", 0.0022, 0.336, 0.5955], ["Si", 0.1654, 0.6657, 0.5532], ["Si", 0.3338, 0.9999, 0.5528], ["Si", 0.1678, 0.1666, 0.5528], ["Si", 0.3331, 0.5003, 0.5529], ["Si", 0.5009, 0.833, 0.5531], ["Si", 0.5, 0.3337, 0.5527], ["Si", 0.6674, 0.6677, 0.5532], ["Si", 0.833, 0.9997, 0.553], ["Si", 0.6674, 0.1661, 0.5536], ["Si", 0.8335, 0.4998, 0.5535], ["Si", 0.0008, 0.8335, 0.5531], ["Si", 0.0001, 0.3342, 0.5534], ["C", 0.1667, 0.5, 0.5391], ["C", 0.3333, 0.8333, 0.5391], ["C", 0.1667, 1.0, 0.5391], ["C", 0.3333, 0.3333, 0.5391], ["C", 0.5, 0.6667, 0.5391], ["C", 0.5, 0.1667, 0.5391], ["C", 0.6667, 0.5, 0.5391], ["C", 0.8333, 0.8333, 0.5391], ["C", 0.6667, 1.0, 0.5391], ["C", 0.8333, 0.3333, 0.5391], ["C", 0.0, 0.6667, 0.5391], ["C", 0.0, 0.1667, 0.5391], ["Si", 0.1667, 0.5, 0.4971], ["Si", 0.3333, 0.8333, 0.4971], ["Si", 0.1667, 1.0, 0.4971], ["Si", 0.3333, 0.3333, 0.4971], ["Si", 0.5, 0.6667, 0.4971], ["Si", 0.5, 0.1667, 0.4971], ["Si", 0.6667, 0.5, 0.4971], ["Si", 0.8333, 0.8333, 0.4971], ["Si", 0.6667, 1.0, 0.4971], ["Si", 0.8333, 0.3333, 0.4971], ["Si", 0.0, 0.6667, 0.4971], ["Si", 0.0, 0.1667, 0.4971], ["C", 0.1667, 0.6667, 0.483], ["C", 0.3333, 0.0, 0.483], ["C", 0.1667, 0.1667, 0.483], ["C", 0.3333, 0.5, 0.483], ["C", 0.5, 0.8333, 0.483], ["C", 0.5, 0.3333, 0.483], ["C", 0.6667, 0.6667, 0.483], ["C", 0.8333, 0.0, 0.483], ["C", 0.6667, 0.1667, 0.483], ["C", 0.8333, 0.5, 0.483], ["C", 0.0, 0.8333, 0.483], ["C", 0.0, 0.3333, 0.483], ["Si", 0.1667, 0.6667, 0.4411], ["Si", 0.3333, 0.0, 0.4411], ["Si", 0.1667, 0.1667, 0.4411], ["Si", 0.3333, 0.5, 0.4411], ["Si", 0.5, 0.8333, 0.4411], ["Si", 0.5, 0.3333, 0.4411], ["Si", 0.6667, 0.6667, 0.4411], ["Si", 0.8333, 0.0, 0.4411], ["Si", 0.6667, 0.1667, 0.4411], ["Si", 0.8333, 0.5, 0.4411], ["Si", 0.0, 0.8333, 0.4411], ["Si", 0.0, 0.3333, 0.4411], ["C", 1.0, 0.5, 0.4272], ["C", 0.1667, 0.8333, 0.4272], ["C", 0.0, 0.0, 0.4272], ["C", 0.1667, 0.3333, 0.4272], ["C", 0.3333, 0.6667, 0.4272], ["C", 0.3333, 0.1667, 0.4272], ["C", 0.5, 0.5, 0.4272], ["C", 0.6667, 0.8333, 0.4272], ["C", 0.5, 1.0, 0.4272], ["C", 0.6667, 0.3333, 0.4272], ["C", 0.8333, 0.6667, 0.4272], ["C", 0.8333, 0.1667, 0.4272], ["Si", 1.0, 0.5, 0.3852], ["Si", 0.1667, 0.8333, 0.3852], ["Si", 0.0, 0.0, 0.3852], ["Si", 0.1667, 0.3333, 0.3852], ["Si", 0.3333, 0.6667, 0.3852], ["Si", 0.3333, 0.1667, 0.3852], ["Si", 0.5, 0.5, 0.3852], ["Si", 0.6667, 0.8333, 0.3852], ["Si", 0.5, 1.0, 0.3852], ["Si", 0.6667, 0.3333, 0.3852], ["Si", 0.8333, 0.6667, 0.3852], ["Si", 0.8333, 0.1667, 0.3852], ["C", 0.1667, 0.6667, 0.3711], ["C", 0.3333, 0.0, 0.3711], ["C", 0.1667, 0.1667, 0.3711], ["C", 0.3333, 0.5, 0.3711], ["C", 0.5, 0.8333, 0.3711], ["C", 0.5, 0.3333, 0.3711], ["C", 0.6667, 0.6667, 0.3711], ["C", 0.8333, 0.0, 0.3711], ["C", 0.6667, 0.1667, 0.3711], ["C", 0.8333, 0.5, 0.3711], ["C", 0.0, 0.8333, 0.3711], ["C", 0.0, 0.3333, 0.3711], ["H", 0.1667, 0.6667, 0.3474], ["H", 0.3333, 0.0, 0.3474], ["H", 0.1667, 0.1667, 0.3474], ["H", 0.3333, 0.5, 0.3474], ["H", 0.5, 0.8333, 0.3474], ["H", 0.5, 0.3333, 0.3474], ["H", 0.6667, 0.6667, 0.3474], ["H", 0.8333, 0.0, 0.3474], ["H", 0.6667, 0.1667, 0.3474], ["H", 0.8333, 0.5, 0.3474], ["H", 0.0, 0.8333, 0.3474], ["H", 0.0, 0.3333, 0.3474], ["Si", 0.9996, 0.5021, 0.0009], ["Si", 0.1662, 0.8337, 0.0019], ["Si", 0.9939, 0.9929, 0.9997], ["Si", 0.1625, 0.3274, 0.0008], ["Si", 0.3242, 0.6605, 0.0001], ["Si", 0.3347, 0.1648, 1.0], ["Si", 0.4936, 0.4985, 0.0005], ["Si", 0.6602, 0.8295, 0.0005], ["Si", 0.4971, 0.0013, 0.9998], ["Si", 0.6675, 0.3405, 0.0002], ["Si", 0.8342, 0.6675, 0.0008], ["Si", 0.8302, 0.1658, 0.9972], ["C", 0.1645, 0.6668, 0.0152], ["C", 0.3328, 0.9999, 0.0149], ["C", 0.1642, 0.161, 0.0131], ["C", 0.328, 0.4969, 0.0145], ["C", 0.494, 0.8313, 0.013], ["C", 0.498, 0.3339, 0.0139], ["C", 0.6641, 0.6646, 0.0138], ["C", 0.8295, 0.9994, 0.0128], ["C", 0.6663, 0.1691, 0.0124], ["C", 0.8338, 0.5017, 0.0145], ["C", 0.999, 0.8326, 0.015], ["C", 0.9962, 0.3311, 0.013], ["Si", 0.1664, 0.6667, 0.0564], ["Si", 0.3334, 0.0001, 0.0563], ["Si", 0.1663, 0.165, 0.0556], ["Si", 0.3322, 0.4994, 0.0561], ["Si", 0.4983, 0.8328, 0.0556], ["Si", 0.4995, 0.3333, 0.0559], ["Si", 0.6662, 0.666, 0.0558], ["Si", 0.8328, 0.0004, 0.0554], ["Si", 0.6671, 0.1673, 0.0552], ["Si", 0.8336, 0.5005, 0.0562], ["Si", 0.9999, 0.8333, 0.0564], ["Si", 0.9987, 0.3325, 0.0555], ["C", 0.1667, 0.5, 0.0698], ["C", 0.3333, 0.8333, 0.0698], ["C", 0.1667, 1.0, 0.0698], ["C", 0.3333, 0.3333, 0.0698], ["C", 0.5, 0.6667, 0.0698], ["C", 0.5, 0.1667, 0.0698], ["C", 0.6667, 0.5, 0.0698], ["C", 0.8333, 0.8333, 0.0698], ["C", 0.6667, 1.0, 0.0698], ["C", 0.8333, 0.3333, 0.0698], ["C", 0.0, 0.6667, 0.0698], ["C", 0.0, 0.1667, 0.0698], ["Si", 0.1667, 0.5, 0.1119], ["Si", 0.3333, 0.8333, 0.1119], ["Si", 0.1667, 1.0, 0.1119], ["Si", 0.3333, 0.3333, 0.1119], ["Si", 0.5, 0.6667, 0.1119], ["Si", 0.5, 0.1667, 0.1119], ["Si", 0.6667, 0.5, 0.1119], ["Si", 0.8333, 0.8333, 0.1119], ["Si", 0.6667, 1.0, 0.1119], ["Si", 0.8333, 0.3333, 0.1119], ["Si", 0.0, 0.6667, 0.1119], ["Si", 0.0, 0.1667, 0.1119], ["C", 0.1667, 0.6667, 0.1259], ["C", 0.3333, 0.0, 0.1259], ["C", 0.1667, 0.1667, 0.1259], ["C", 0.3333, 0.5, 0.1259], ["C", 0.5, 0.8333, 0.1259], ["C", 0.5, 0.3333, 0.1259], ["C", 0.6667, 0.6667, 0.1259], ["C", 0.8333, 0.0, 0.1259], ["C", 0.6667, 0.1667, 0.1259], ["C", 0.8333, 0.5, 0.1259], ["C", 0.0, 0.8333, 0.1259], ["C", 0.0, 0.3333, 0.1259], ["Si", 0.1667, 0.6667, 0.1679], ["Si", 0.3333, 0.0, 0.1679], ["Si", 0.1667, 0.1667, 0.1679], ["Si", 0.3333, 0.5, 0.1679], ["Si", 0.5, 0.8333, 0.1679], ["Si", 0.5, 0.3333, 0.1679], ["Si", 0.6667, 0.6667, 0.1679], ["Si", 0.8333, 0.0, 0.1679], ["Si", 0.6667, 0.1667, 0.1679], ["Si", 0.8333, 0.5, 0.1679], ["Si", 0.0, 0.8333, 0.1679], ["Si", 0.0, 0.3333, 0.1679], ["C", 1.0, 0.5, 0.1817], ["C", 0.1667, 0.8333, 0.1817], ["C", 0.0, 0.0, 0.1817], ["C", 0.1667, 0.3333, 0.1817], ["C", 0.3333, 0.6667, 0.1817], ["C", 0.3333, 0.1667, 0.1817], ["C", 0.5, 0.5, 0.1817], ["C", 0.6667, 0.8333, 0.1817], ["C", 0.5, 1.0, 0.1817], ["C", 0.6667, 0.3333, 0.1817], ["C", 0.8333, 0.6667, 0.1817], ["C", 0.8333, 0.1667, 0.1817], ["Si", 1.0, 0.5, 0.2238], ["Si", 0.1667, 0.8333, 0.2238], ["Si", 0.0, 0.0, 0.2238], ["Si", 0.1667, 0.3333, 0.2238], ["Si", 0.3333, 0.6667, 0.2238], ["Si", 0.3333, 0.1667, 0.2238], ["Si", 0.5, 0.5, 0.2238], ["Si", 0.6667, 0.8333, 0.2238], ["Si", 0.5, 1.0, 0.2238], ["Si", 0.6667, 0.3333, 0.2238], ["Si", 0.8333, 0.6667, 0.2238], ["Si", 0.8333, 0.1667, 0.2238], ["C", 0.1667, 0.6667, 0.2378], ["C", 0.3333, 0.0, 0.2378], ["C", 0.1667, 0.1667, 0.2378], ["C", 0.3333, 0.5, 0.2378], ["C", 0.5, 0.8333, 0.2378], ["C", 0.5, 0.3333, 0.2378], ["C", 0.6667, 0.6667, 0.2378], ["C", 0.8333, 0.0, 0.2378], ["C", 0.6667, 0.1667, 0.2378], ["C", 0.8333, 0.5, 0.2378], ["C", 0.0, 0.8333, 0.2378], ["C", 0.0, 0.3333, 0.2378], ["H", 0.1667, 0.6667, 0.2616], ["H", 0.3333, 0.0, 0.2616], ["H", 0.1667, 0.1667, 0.2616], ["H", 0.3333, 0.5, 0.2616], ["H", 0.5, 0.8333, 0.2616], ["H", 0.5, 0.3333, 0.2616], ["H", 0.6667, 0.6667, 0.2616], ["H", 0.8333, 0.0, 0.2616], ["H", 0.6667, 0.1667, 0.2616], ["H", 0.8333, 0.5, 0.2616], ["H", 0.0, 0.8333, 0.2616], ["H", 0.0, 0.3333, 0.2616], ["O", 0.2859, 0.4853, 0.8504], ["Si", 0.8437, 0.9022, 0.739], ["Si", 0.6619, 0.3852, 0.9294], ["Si", 0.4317, 0.0954, 0.9419], ["Lu", 0.8411, 0.8253, 0.6737], ["Lu", 0.974, 0.2428, 0.7264], ["O", 0.9732, 0.9642, 0.9635], ["Lu", 0.4947, 0.3351, 0.7742], ["O", 0.2943, 0.6365, 0.964], ["O", 0.5082, 0.8288, 0.7431], ["O", 0.1699, 0.3488, 0.7547], ["Si", 0.9743, 0.5117, 0.6841], ["O", 0.1613, 0.9263, 0.8345], ["O", 0.8114, 0.4533, 0.9111], ["O", 0.9232, 0.9257, 0.8145], ["O", 0.8702, 0.1684, 0.6464], ["O", 0.088, 0.8652, 0.781], ["O", 0.5337, 0.6643, 0.8212], ["O", 0.7991, 0.4243, 0.6951], ["O", 0.9984, 0.1619, 0.9184], ["Si", 0.3718, 0.8359, 0.7582], ["O", 0.4742, 0.4966, 0.9648], ["O", 0.6896, 0.3238, 0.8599], ["O", 0.5015, 0.51, 0.7509], ["O", 0.2316, 0.6763, 0.7523], ["O", 0.1579, 0.312, 0.6441], ["O", 0.3276, 0.6839, 0.644], ["O", 0.4973, 0.6612, 0.9185], ["O", 0.8461, 0.681, 0.6446], ["O", 0.3578, 0.165, 0.6453], ["Lu", 0.7158, 0.588, 0.7344], ["O", 0.3428, 0.4068, 0.8012], ["O", 0.4833, 0.2058, 0.8159], ["Lu", 0.3103, 0.0026, 0.7999], ["O", 0.8488, 0.6809, 0.9645], ["O", 0.1185, 0.4413, 0.9213], ["Lu", 0.3361, 0.5568, 0.7348], ["O", 0.9431, 0.0505, 0.7595], ["O", 0.5023, 0.5126, 0.6431], ["O", 0.0052, 0.0186, 0.6443], ["O", 0.3618, 0.8342, 0.6933], ["O", 0.7003, 0.4362, 0.8044], ["O", 0.062, 0.2134, 0.8054], ["Si", 0.3292, 0.8244, 0.6589], ["Si", 0.423, 0.5054, 0.8324], ["Si", 0.6848, 0.2821, 0.7133], ["O", 0.0113, 0.5172, 0.9647], ["O", 0.9164, 0.6729, 0.8201], ["Si", 0.8219, 0.3603, 0.8836], ["O", 0.5151, 0.431, 0.8454], ["O", 0.6421, 0.3248, 0.6445], ["O", 0.0318, 0.6721, 0.6958], ["O", 0.7718, 0.9421, 0.7116], ["O", 0.3282, 0.9547, 0.7491], ["O", 0.6919, 0.9668, 0.9175], ["Si", 0.2069, 0.2791, 0.7829], ["O", 0.7995, 0.2153, 0.8997], ["O", 0.1946, 0.8376, 0.645], ["Si", 0.1502, 0.5739, 0.9426], ["O", 0.8263, 0.165, 0.9602], ["O", 0.6433, 0.8174, 0.965], ["Si", 0.9099, 0.8199, 0.9422], ["O", 0.6557, 0.6359, 0.6926], ["Si", 0.1429, 0.3084, 0.9297], ["Si", 0.9181, 0.0529, 0.7967], ["Si", 0.5013, 0.2497, 0.6659], ["Lu", 0.6005, 0.8302, 0.7919], ["Si", 0.599, 0.3471, 0.8345], ["O", 0.5882, 0.4746, 0.9174], ["O", 0.4925, 0.0138, 0.9634], ["Si", 0.4996, 0.5162, 0.6786], ["O", 0.4825, 0.3589, 0.6878], ["O", 0.9894, 0.4961, 0.6479], ["Lu", 0.0791, 0.4132, 0.8333], ["O", 0.3062, 0.3621, 0.9176], ["O", 0.7674, 0.0429, 0.802], ["O", 0.173, 0.6966, 0.9191], ["O", 0.5494, 0.1662, 0.691], ["O", 0.3736, 0.5361, 0.6919], ["O", 0.6827, 0.8474, 0.647], ["O", 0.0442, 0.4309, 0.7028], ["Si", 0.8295, 0.127, 0.9247], ["O", 0.4816, 0.9708, 0.6455], ["O", 0.6794, 0.3744, 0.9648], ["Si", 0.0201, 0.8444, 0.8143], ["Si", 0.0196, 0.1723, 0.6585], ["O", 0.6299, 0.341, 0.7402], ["Si", 0.6441, 0.8064, 0.9294], ["Si", 0.8784, 0.5428, 0.7964], ["O", 0.5539, 0.2164, 0.921], ["Si", 0.4597, 0.498, 0.929], ["O", 0.2667, 0.1716, 0.7751], ["O", 0.9705, 0.4353, 0.8665], ["O", 0.0307, 0.1522, 0.6928], ["O", 0.9256, 0.8285, 0.7221], ["O", 0.8882, 0.5935, 0.7619], ["O", 0.3537, 0.1607, 0.9636], ["Lu", 0.0916, 0.7692, 0.7384], ["O", 0.7323, 0.7803, 0.7614], ["O", 0.0324, 0.8393, 0.919], ["O", 0.3177, 0.9822, 0.9184], ["O", 0.9729, 0.4665, 0.8013], ["Lu", 0.5903, 0.9646, 0.6988], ["O", 0.1725, 0.8391, 0.9658], ["O", 0.4158, 0.8672, 0.7935], ["Si", 0.1754, 0.8405, 0.9297], ["O", 0.7433, 0.1746, 0.723], ["O", 0.7803, 0.7893, 0.9201], ["O", 0.1536, 0.3066, 0.9652]]}, "definitions": "The barrier for holes is the channel's valence edge less the insulator's, and that for electrons is the insulator's conduction edge less the channel's. By our own rule, the glass's valence edge passes over one filled level for every 20 anions, which in oxides usually puts it 0.2 to 0.7 eV under the highest, and with nitrogen can put it further. Its conduction edge passes over up to as many empty levels that are spread over fewer than ten atoms.", "run_times": ["r²SCAN and HSE06 on the channel's crystal (8 atoms): 8 s on 16 vCPUs (Intel Xeon).", "melt, quench and vibrations of the glass with PET-MAD, 6 runs (114 atoms): 1,814 to 2,369 s each on 4 vCPUs (AMD EPYC).", "r²SCAN relaxation of the glass in the DFT code, 6 runs (114 atoms): 344 to 899 s each on 16 vCPUs (Intel Xeon).", "levels of the glass in the DFT code, once with HSE06 and twice with dielectric-dependent PBE0, 6 runs (114 atoms): 477 to 920 s each on 16 vCPUs (Intel Xeon).", "melt and quench of the insulator on the channel with PET-MAD, 10 runs (277 atoms): 853 to 2,072 s each on 16 vCPUs (AMD EPYC, Intel Xeon).", "r²SCAN relaxation of the stack in the DFT code, 10 runs (373 atoms): 200 to 571 s each on 16 vCPUs (Intel Xeon)."]}